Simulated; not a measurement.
{"formula": "Mg14CoFeO16", "space_group": "P4/mmm", "property": "dielectric response", "method": {"name": "r²SCAN+U (U = 2.3 eV on Co and 2.5 eV on Fe) finite displacements for the vibrations and the Born charges, by forces and Berry phases, and HSE06 perturbation theory for the electronic permittivity, at 0 K, in its magnetic order and averaged over that order's domains", "program": "dft", "known_error": "In our tests of this method on magnetic insulators in which HSE06 gave a value, most of them with a U, the electronic permittivity was typically 5% from the measured one (12 crystals, whose mean errors reached 10%), and the static one typically 7% (15, many measured at room temperature, whose mean errors reached 21%)."}, "notes": ["Perturbation theory here doesn't take r²SCAN with spin, so the electronic permittivity is HSE06's, on the same structure.", "But for a few atoms, the crystal's cell is nearly 16 copies of a smaller one. The smaller cell's bands and phonon branches are folded into this one's zone, so a gap may be direct, or a state or mode lie at Γ, only by that folding.", "The indices and the reflectance, at normal incidence, hold well below the gap and above the vibrations, and the polarisability is by Clausius and Mossotti's relation. A single permittivity is a mean over directions, and the single index and the reflectance follow from the mean electronic permittivity. The principal indices are listed lowest first, and the birefringence is their spread.", "Tensors have x along a and y in the plane of a and b, and a Born tensor is that of the atom at its site's listed position, with a row for each direction of the field. An element's sites are numbered in the structure's order.", "The listed frequencies are harmonic, at Γ and transverse, with each degenerate set given once. Stability away from Γ wasn't calculated.", "The remaining notes are on the crystal's structure and ground state.", "In our tests on oxides, the gap in r²SCAN with a U missed measured ones by 0.5 eV on average, and was about as often too wide as too narrow.", "r²SCAN+U can choose the wrong magnetic order, or give one to a crystal that really has none."], "caution": "The crystal's structure or ground state is in some doubt; see the notes after the results.", "structure": {"cell": {"a": 8.451, "c": 4.203}, "sites": [["Mg", "2e", 0, 0.5, 0.5], ["Mg", "4k", 0.25, 0.25, 0.5], ["Mg", "4l", 0.2495, 0, 0], ["Mg", "4n", 0.2473, 0.5, 0], ["Co", "1b", 0, 0, 0.5], ["Fe", "1d", 0.5, 0.5, 0.5], ["O", "1a", 0, 0, 0], ["O", "1c", 0.5, 0.5, 0], ["O", "2f", 0, 0.5, 0], ["O", "4j", 0.2502, 0.2502, 0], ["O", "4m", 0.2523, 0, 0.5], ["O", "4o", 0.2441, 0.5, 0.5]], "relaxed_in": "r²SCAN+U (U = 2.3 eV on Co and 2.5 eV on Fe)", "starting_structure": "a calculated one from the Materials Project"}, "values": {"static_permittivity": 10.3, "electronic_permittivity": 3.19, "ionic_permittivity": 7.08, "refractive_index": 1.79, "principal_refractive_indices": [1.78, 1.78, 1.797], "birefringence": 0.018, "reflectance_below_the_gap": 0.08, "electronic_polarisability_Å3_per_formula_unit": 30.2, "static_permittivity_tensor": [[10.3, 0, 0], [0, 10.3, 0], [0, 0, 10.3]], "electronic_permittivity_tensor": [[3.17, 0, 0], [0, 3.17, 0], [0, 0, 3.23]], "born_charges_e": [{"site": "Mg1", "mean": 2.08, "tensor": [[2.11, 0, 0], [0, 2.15, 0], [0, 0, 1.97]]}, {"site": "Mg2", "mean": 2.0, "tensor": [[2.01, 0.16, 0], [0.16, 2.01, 0], [0, 0, 1.97]]}, {"site": "Mg3", "mean": 2.0, "tensor": [[2.01, 0, 0], [0, 1.98, 0], [0, 0, 2.01]]}, {"site": "Mg4", "mean": 1.99, "tensor": [[2.0, 0, 0], [0, 1.98, 0], [0, 0, 2.0]]}, {"site": "Co", "mean": 2.01, "tensor": [[1.94, 0, 0], [0, 1.94, 0], [0, 0, 2.14]]}, {"site": "Fe", "mean": 2.11, "tensor": [[1.9, 0, 0], [0, 1.9, 0], [0, 0, 2.52]]}, {"site": "O1", "mean": -2.01, "tensor": [[-1.74, 0, 0], [0, -1.74, 0], [0, 0, -2.57]]}, {"site": "O2", "mean": -2.1, "tensor": [[-1.8, 0, 0], [0, -1.8, 0], [0, 0, -2.7]]}, {"site": "O3", "mean": -2.04, "tensor": [[-2.06, 0, 0], [0, -2.07, 0], [0, 0, -1.99]]}, {"site": "O4", "mean": -1.98, "tensor": [[-1.98, -0.06, 0], [-0.06, -1.98, 0], [0, 0, -1.97]]}, {"site": "O5", "mean": -2.02, "tensor": [[-2.25, 0, 0], [0, -1.9, 0], [0, 0, -1.9]]}, {"site": "O6", "mean": -2.02, "tensor": [[-2.22, 0, 0], [0, -1.89, 0], [0, 0, -1.95]]}], "infrared_active_frequencies_cm-1": [162, 181, 208, 217, 273, 281, 287, 306, 316, 326, 355, 368, 377, 390, 395, 413, 416, 419, 421, 428, 443, 451, 451, 462, 490, 498, 536, 548, 576, 597], "permittivity_that_each_adds": [0.03, 0.0, 0.04, 0.03, 0.01, 0.0, 0.0, 0.0, 0.01, 0.02, 0.4, 0.03, 0.41, 3.62, 2.07, 0.0, 0.14, 0.0, 0.04, 0.01, 0.02, 0.1, 0.0, 0.01, 0.0, 0.01, 0.04, 0.01, 0.01, 0.0], "other_optical_frequencies_cm-1": [198, 210, 216, 220, 258, 261, 287, 305, 318, 321, 326, 329, 341, 361, 366, 371, 373, 375, 377, 396, 404, 409, 412, 419, 420, 445, 450, 450, 451, 464, 482, 496, 497, 505, 575, 603, 626, 630], "highest_polar_longitudinal_frequency_cm-1": 704}, "ground_state": {"method": "r²SCAN+U", "program": "dft", "energy_above_hull_meV_per_atom": 11, "magnetic_order": "antiferromagnetic"}, "notes_on_the_results": {"notes": ["Of the 7.08 that the ions add to the mean permittivity, 3.62 comes from the vibration at 390 cm⁻¹ (kinetic energy 54% O and 46% Mg) and 2.07 from that at 395 cm⁻¹ (58% O and 41% Mg). The lowest vibration that adds 0.1 or more is at 355 cm⁻¹ (78% O and 19% Mg), and adds 0.40. The polar vibrations' mean frequency, weighted by what each adds and taken over inverse squares, is 388 cm⁻¹.", "The lowest optical vibration's kinetic energy is 52% Fe, 27% Co and 12% O, and the highest one's 72% O and 28% Mg.", "The structure's symmetry forbids piezoelectricity.", "A comparison in PBEsol, with a U of 3.32 eV on Co and 3.5 eV on Fe, on the crystal relaxed again, gave no result. One of its runs stopped before its end. That relaxation, and any run in PBEsol with phonons or Berry phases, count in this record's times, but not in its values.", "The remaining notes are on the crystal's structure and ground state.", "The lowest calculated mixture of competing phases rests on the fitted energy of Co, with which that metal's compounds are usually off by 0.1 eV for each of its atoms, and seldom by over 0.3. Alloys and other metal-rich compounds of Co are left out in r²SCAN+U, and one of them might lower the mixture."]}, "run_times": {"this_property": ["r²SCAN+U finite-difference Γ-point phonons with their ground state (64 atoms, 30 k-points, spin-polarised): 2.5 h on 16 vCPUs (Intel Xeon).", "r²SCAN+U single point with Berry-phase polarisation, 53 runs (64 atoms, 4×4×4 k-mesh, spin-polarised): 3.4 to 12 min each on 16 vCPUs (Intel Xeon), summing to 6.6 h.", "HSE06 single point (64 atoms, 12 k-points, spin-polarised): 3.9 h on 16 vCPUs (Intel Xeon).", "HSE06 DFPT permittivity and Born charges with their ground state (64 atoms, 12 k-points, further k-points of its own for the field's response, spin-polarised): 66 min on 32 vCPUs (Intel Xeon).", "PBEsol+U single point, 2 runs (64 atoms, 16 k-points, spin-polarised): 19 to 32 s each on 16 vCPUs (AMD EPYC).", "PBEsol+U search for the lowest filling of the orbitals (64 atoms, 4 k-points, spin-polarised, light settings): 2.4 min on 16 vCPUs (AMD EPYC).", "PBEsol+U relaxation, 2 runs (64 atoms, spin-polarised): 50 s (16 k-points, 6 steps) and 63 s (80 k-points, 2 steps) on 16 vCPUs (AMD EPYC).", "PBEsol+U single point with band energies, 2 runs (64 atoms, 80 k-points, spin-polarised): 63 s (bands at 48 k-points) and 2.1 min (bands at 65 k-points) on 16 vCPUs (AMD EPYC).", "PBEsol+U DFPT Γ-point phonons, permittivity and Born charges with their ground state, unfinished (64 atoms, 30 k-points, spin-polarised): 3.1 h on 16 vCPUs (Intel Xeon).", "Together these used 294 vCPU-hours."]}}